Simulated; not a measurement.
{"material": "amorphous Si₂₈Sr₂₆Al₂₃Zr₂₃ oxynitride with 44% N", "nominal_atomic_percent": {"Al": 9.86, "N": 25.13, "O": 31.99, "Si": 12.01, "Sr": 11.15, "Zr": 9.86}, "how_its_cells_were_made": "The learned potential PET-MAD-S 1.6 cooled 6 melts of about 102 atoms (starting temperature 4100 to 4400 K) at 90 to 97 K/ps, with its pressure corrected to DFT's, to 45% of their starting temperature, and then to 300 K in a few ps. VASP, in r²SCAN+rVV10 without spin, then relaxed each glass's atoms and volume at 0 K. Springs kept the hot anions from pairing. So fast a quench leaves more disorder than a real glass has, and the composition may really crystallise or unmix.", "cells": 6, "density": {"method": "The volume that VASP's r²SCAN+rVV10 gave after the learned potential's quench.", "known_error": "It was 4% from the measured density (root mean square) in 45 oxide glasses and dense films.", "g_per_cm3": 4.01}, "thermal_conductivity": {"method": "Calculated by the harmonic theory of Allen and Feldman, in r²SCAN+rVV10 without spin, by our plane-wave PAW DFT code. That relaxed each cell's atoms again at its volume, to 0.003 eV/Å, and found its force constants by perturbation theory, at 500 eV and Γ. They were interpolated to 4×4×4 wavevectors, with the long-ranged forces of the Born charges. A mode's diffusivity sums its couplings to the others by the heat flux, and we gave that sum's delta function a Gaussian's standard deviation of 1.2 to 1.3 meV, which is four spacings of the lower half of the modes. The modes have Bose–Einstein statistics, and the structure is frozen at every temperature. Anharmonicity, the long free paths of sound waves, any electrons' heat and a film's interfaces are left out.", "known_error": "It usually reads low, and it failed its check on films. For about 55 bulk oxide glasses at room temperature, it gave a median 0.8 of the measured value, and 0.65 to 1.1 for eight in ten. About a quarter of those were measured as diffusivities, which we multiplied by our own heat capacities. For 19 oxide and nitride films the median was 0.8 too, but that range was 0.5 to 1.6, and it predicted the changes between one laboratory's films no better than assuming none. In–Zn and In–Ga–Zn oxides read 0.45 to 0.75, and no oxide of Hf or Zr could be checked. Other temperatures are nearly unchecked, and the cold values can be much lower still, as Si₃N₄'s was at 100 K.", "numerical_tests": "In tests on three to fourteen oxide cells each, other k-points, a higher cutoff or HSE06 moved the value at 300 K by under 2%. Twice the atoms moved Al₂O₃'s by 2%, and SiO₂'s by −1 ± 8%. VASP's force constants, with our own sum, agreed within 3% in two cells.", "cautions": ["Some of these results are doubtful; see the notes after them."], "at_300_k_w_per_m_k": 0.728, "its_standard_error_over_the_cells": 0.02, "by_cell_at_300_k_w_per_m_k": {"1": 0.689, "2": 0.697, "3": 0.813, "4": 0.717, "5": 0.724, "6": 0.728}, "thermal_diffusivity_at_300_k_mm2_per_s": 0.352, "by_temperature_w_per_m_k": {"100 K": 0.371, "150 K": 0.507, "200 K": 0.604, "250 K": 0.675, "300 K": 0.728, "400 K": 0.797, "500 K": 0.838, "600 K": 0.863}, "notes_on_the_results": {"cautions": ["In cell 3, some interpolated modes away from Γ are imaginary, and are left out."]}}, "minimum_thermal_conductivity": {"method": "Cahill and Pohl's formula, for comparison, with the speeds of sound from Voigt's averages of VASP's r²SCAN+rVV10 elastic constants. For those a learned potential proposed how the ions follow a strain.", "known_error": "For about 75 oxides and nitrides, the value at 300 K was a median 1.0 times the measured one, and 0.7 to 1.6 for eight in ten. Such cells' Young's moduli average about a fifth under the measured ones, so the speeds are probably a tenth low.", "longitudinal_and_transverse_speeds_km_per_s": [5.94, 3.16], "at_300_k_w_per_m_k": 1.0, "at_high_temperature_w_per_m_k": 1.2}, "thermodynamics": {"method": "Our harmonic sums over the same r²SCAN+rVV10 modes of our DFT code, at constant volume.", "known_error": "They weren't checked against measurements. They leave out anharmonicity, expansion, the glass transition and the configurational entropy.", "heat_capacity_j_per_g_k": {"100 K": 0.203, "150 K": 0.308, "200 K": 0.393, "250 K": 0.462, "300 K": 0.516, "400 K": 0.59, "500 K": 0.636, "600 K": 0.665}, "vibrational_entropy_at_300_k_j_per_k_and_mole_of_atoms": 17.5, "zero_point_energy_mev_per_atom": 81.4}, "vibrations": {"method": "Our sums over the same harmonic r²SCAN+rVV10 modes and Allen–Feldman diffusivities of our DFT code, with the cells pooled. A participation ratio is 1 where all atoms share a mode's energy equally.", "known_error": "They weren't checked against measurements. In four cells of various glasses, VASP's wavenumbers agreed within about 5 cm⁻¹ (root mean square). So small a cell describes the lowest band poorly, and overstates a localised mode's participation ratio.", "columns": ["per cent of the modes", "their mean diffusivity in mm²/s", "per cent of the conductivity at 300 K", "their mean participation ratio at Γ", "per cent of the infrared intensity at Γ, by the Born charges of every cell"], "by_wavenumber_per_cm": {"0 to 100": [7.8, 0.626, 19.8, 0.16, 0.9], "100 to 200": [16.2, 0.44, 28.2, 0.29, 4.0], "200 to 300": [14.6, 0.355, 18.9, 0.41, 6.5], "300 to 400": [12.7, 0.295, 12.3, 0.38, 7.7], "400 to 500": [11.4, 0.258, 8.3, 0.34, 12.0], "500 to 600": [9.3, 0.225, 5.0, 0.31, 12.7], "600 to 700": [7.6, 0.21, 3.1, 0.24, 13.5], "700 to 800": [6.9, 0.182, 1.9, 0.18, 14.5], "800 to 900": [5.6, 0.187, 1.3, 0.13, 13.4], "900 to 1000": [5.6, 0.176, 0.9, 0.11, 10.2], "1000 to 1100": [2.0, 0.119, 0.2, 0.05, 4.0], "1100 to 1200": [0.2, 0.018, 0.0, 0.02, 0.5]}}, "dielectric_response": {"method": "Perturbation theory in r²SCAN+rVV10 by our DFT code, on a shifted 2×2×2 mesh, with the ions' part from the harmonic modes at Γ. One soft mode can dominate that part in a cell, so these are medians over every cell.", "known_error": "These weren't themselves checked against measurements. In 356 oxide cells both constants were a median 2% above those of a method in VASP, whose static constant erred by about 25% against measured oxides. That one was 1.6 to 1.8 times too high for five of nine films with much La or Zr, and only 0.4 to 0.6 of the four highest measured constants, those of Nb₂O₅, SrTa₂O₆, LaLuO₃ and a bismuth borate.", "electronic_dielectric_constant": 3.92, "static_dielectric_constant": 12.7, "mean_born_charges_e": {"Al": 2.66, "N": -2.56, "O": -2.13, "Si": 3.08, "Sr": 2.55, "Zr": 4.26}}, "run_times": ["r²SCAN+rVV10 relaxation, perturbation theory with a field and Allen–Feldman sums in our DFT code, 6 runs (98 to 103 atoms): 492 to 578 s each on 16 vCPUs (AMD EPYC)."]}